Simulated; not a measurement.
{"formula": "Sr5Bi3H", "space_group": "I4/mcm", "property": "effective masses", "method": {"name": "r²SCAN+rVV10 without spin–orbit coupling or phonons, as the bare bands' conductivity masses, averaged over each edge's carriers at 300 K", "program": "The DFT code and BoltzTraP2 26.3.1", "known_error": "Without spin–orbit coupling, masses in compounds of Tl, Pb, Bi, Po or At can be far off, and in our tests on two lead chalcogenides were about four times the measured ones or more."}, "notes": ["A carrier's mass is the harmonic mean over directions.", "The distance to the next band is the least at one k-point, among the states within 0.1 eV of the edge.", "Spin–orbit coupling on its heavy atoms can change the masses markedly.", "Spin–orbit coupling splits a degenerate valence top, and can make the holes' density-of-states mass lighter.", "Coordinates of k are in the reciprocal axes of the conventional cell.", "The remaining notes are on the crystal's structure and ground state.", "Without spin–orbit coupling, the gap in r²SCAN+rVV10 of a compound of Pb, Bi or Po can be far wider than the real one, as it is in PbTe and Bi₂Te₃.", "With spin–orbit coupling a gap in r²SCAN+rVV10 is usually too narrow, so it needn't be nearer the real one than the gap without."], "caution": "Some of these results are doubtful; see the notes after them.", "values": {"electron_mass_mₑ": 0.54, "electron_masses_by_direction_mₑ": {"in the ab plane": 0.48, "along c": 0.73}, "electron_density_of_states_mass_mₑ": 1.4, "effective_density_of_conduction_states_at_300_K_per_cm3": 4.1e+19, "conduction_bottom_at": "zone-boundary point k = (0.5, 0.5, 0)", "distance_to_the_next_conduction_band_eV": 0.36, "hole_mass_mₑ": 0.68, "hole_masses_by_direction_mₑ": {"in the ab plane": 0.46, "along c": 20}, "hole_density_of_states_mass_mₑ": 2.3, "effective_density_of_valence_states_at_300_K_per_cm3": 8.7e+19, "valence_top_at": "near k = (0, 0, 0.35)", "distance_to_the_next_valence_band_eV": 0.0}, "structure": {"cell": {"a": 9.081, "c": 14.7}, "sites": [["Sr", "4c", 0, 0, 0], ["Sr", "16l", 0.1498, 0.6498, 0.1422], ["Bi", "4a", 0, 0, 0.25], ["Bi", "8h", 0.3454, 0.8454, 0], ["H", "4b", 0, 0.5, 0.25]], "relaxed_in": "r²SCAN+rVV10", "starting_structure": "a guess, made by putting other elements into another crystal's structure, and relaxing or resizing it with learned potentials"}, "ground_state": {"method": "r²SCAN+rVV10", "program": "dft", "energy_above_hull_meV_per_atom": 0, "magnetic_order": "none"}, "notes_on_the_results": {"notes": ["Two bands meet at the valence top, to within 5 meV.", "HSE06 puts the valence top at Γ, so the holes' masses may differ from these."]}, "run_times": {"this_property": ["r²SCAN+rVV10 single point with band energies, 7 runs (18 atoms, 75 k-points): from 4 s (bands at 2 k-points) to 2.3 min (bands at 320 k-points) on 16 vCPUs, summing to 5.5 min.", "BoltzTraP2, band interpolation and Boltzmann transport (18 atoms, 5 bands, 593 irreducible k-points): 13 s on 4 vCPUs (AMD EPYC).", "Together these used 89 vCPU-minutes."]}}